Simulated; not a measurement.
{"formula": "LaAg2F6", "space_group": "C2/m", "property": "magnetic moments under pressure", "method": {"name": "r²SCAN, from cells of slightly less and more volume with the shape and atoms relaxed, at 0 K", "program": "dft", "known_error": "In our tests of r²SCAN on three strongly magnetic metals, the net moment's fall with pressure was within 12% of the measured one in two of them, but three times too small in YFe₂, and in 29 crystals whose d ln m/d ln V was 1 or more, another meta-GGA found no magnetic order in half, and typically differed by a factor of two in the rest."}, "notes": ["The remaining notes are on the crystal's structure and ground state.", "Without a U, r²SCAN can turn an insulating oxide or halide with moments into a metal.", "r²SCAN can give a metal moments that are too large, or that the real one lacks, and can choose the wrong order."], "caution": "Some of these results are doubtful; see the notes after them.", "structure": {"cell": {"a": 11.763, "b": 4.274, "c": 7.569, "beta": 124.77}, "sites": [["Ag", "4i", 0.1852, 0, 0.6304], ["La", "2a", 0, 0, 0], ["F", "4i", 0.005, 0, 0.6961], ["F", "4i", 0.2439, 0, 0.3269], ["F", "4i", 0.3772, 0, 0.955]], "relaxed_in": "r²SCAN", "starting_structure": "a calculated one from the Alexandria database"}, "values": {"log_moment_slope_with_log_volume": -0.09, "hydrostatic_bulk_modulus_GPa": 42.8}, "ground_state": {"method": "r²SCAN", "program": "dft", "energy_above_hull_meV_per_atom": 107, "magnetic_order": "ferromagnetic", "kind_of_order_is_decided_in_this_method": false}, "notes_on_the_results": {"notes": ["With 2% less and more volume (steps of 0.02 in ln V), and the shape and atoms relaxed, in the same magnetic order, the pressure changes by +0.84 and −0.87 GPa, which is a bulk modulus of 42.8 GPa. Each 1% of volume changes a by 0.84%, b by 0.19% and c by 0.37%, and the angles too.", "The integral of the spin density's size, which is 0.12 μB per atom, changes by +0.14% when squeezed and by −0.23% when stretched, so d ln m/d ln V is −0.09. The net moment doesn't change.", "In this method a strain lowers the structure's energy, so it is mechanically unstable, and these results are for it with its symmetry kept.", "The remaining notes are on the crystal's structure and ground state.", "Started from a learned potential's guess instead, DFT relaxes the crystal into another form, with space group C2/m and 17.34 Å³ per atom, which is 11 meV per atom lower, and which the energy above the hull doesn't count.", "The magnetic order is undecided, since the lowest states are too close to rank with confidence."]}, "run_times": {"this_property": ["r²SCAN relaxation in a fixed cell, 7 runs (9 atoms, 648 k-points, spin-polarised): from 17 s (2 steps) to 56 s (6 steps) on 16 vCPUs (AMD EPYC), summing to 4.6 min."]}}